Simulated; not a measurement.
{"formula": "C26H34N4O10", "space_group": "P-1", "property": "refractive index and optical absorption", "method": {"name": "r²SCAN+rVV10 by independent particles, moved to HSE06's gap, without excitons, local fields, phonons or spin–orbit coupling", "program": "dft", "known_error": "In our tests on three crystals of molecules or rare-gas atoms the refractive index was 6 to 9% too high, partly because their relaxed cells are denser than the measured ones."}, "notes": ["Local fields, which are strong in a molecule or a molecular ion, would lower the index most along its bonds, and can halve the birefringence, though they hardly changed a carbonate's.", "The onsets rest on HSE06's gap, which is too narrow in such crystals, and leave out excitons, which lower a real edge and so take back much of that error, or reverse it. In our two tests, that gap lay 0.3 and 0.4 eV above the measured edge of absorption.", "Coordinates of k are in the reciprocal axes of the conventional cell.", "The remaining notes are on the crystal's structure and ground state.", "In a crystal of molecules, the gap in r²SCAN+rVV10 was typically 35 to 45% narrower than by G₀W₀ in our tests."], "caution": "The crystal's structure or ground state is in some doubt; see the notes after the results.", "values": {"refractive_index_at_long_wavelengths": 1.76, "electronic_permittivity": 3.08, "refractive_index_at_589_nm": 1.81, "refractive_index_at_589_nm_by_polarisation": {"at 16° from a": 1.63, "at 30° from c": 1.78, "at 21° from b": 2.0}, "birefringence_at_long_wavelengths": 0.307, "birefringence_at_589_nm": 0.372, "abbe_number": 17, "onset_of_direct_absorption_at_1_per_μm_eV": 4.08, "onset_above_band_gap_eV": 0.02, "onset_of_direct_absorption_at_10_per_μm_eV": 4.08, "direct_absorption_at_589_nm_per_μm": 0, "efficiency_of_an_ideal_solar_cell_0.5_μm_thick_by_direct_absorption_percent": 0.0}, "structure": {"cell": {"a": 6.709, "b": 9.042, "c": 11.317, "alpha": 76.5, "beta": 75.52, "gamma": 85.07}, "sites": [["C", "2i", 0.1023, 0.3636, 0.4799], ["C", "2i", 0.1076, 0.617, 0.5153], ["C", "2i", 0.1266, 0.7798, 0.0867], ["C", "2i", 0.1512, 0.6315, 0.1526], ["C", "2i", 0.1645, 0.8107, 0.9569], ["C", "2i", 0.208, 0.4802, 0.4952], ["C", "2i", 0.2157, 0.5148, 0.0897], ["C", "2i", 0.2277, 0.6949, 0.893], ["C", "2i", 0.2283, 0.7423, 0.527], ["C", "2i", 0.255, 0.546, 0.9588], ["C", "2i", 0.3197, 0.4246, 0.8923], ["C", "2i", 0.406, 0.1962, 0.8522], ["C", "2i", 0.4126, 0.2964, 0.7412], ["H", "2i", 0.0006, 0.9319, 0.3809], ["H", "2i", 0.0766, 0.8686, 0.1383], ["H", "2i", 0.12, 0.6071, 0.2539], ["H", "2i", 0.1995, 1.0102, 0.6663], ["H", "2i", 0.1826, 0.2584, 0.4631], ["H", "2i", 0.1429, 0.925, 0.9042], ["H", "2i", 0.1482, 0.0834, 0.2247], ["H", "2i", 0.2335, 0.3997, 0.1423], ["H", "2i", 0.2542, 0.7208, 0.792], ["H", "2i", 0.3716, 0.4649, 0.4887], ["H", "2i", 0.3245, 0.2281, 0.0397], ["H", "2i", 0.3561, 0.5372, 0.7007], ["H", "2i", 0.369, 0.1115, 0.2403], ["H", "2i", 0.4025, -0.0087, 0.4138], ["H", "2i", 0.4406, 0.0758, 0.8723], ["H", "2i", 0.4464, 0.2784, 0.6475], ["H", "2i", 0.5363, 0.1376, 0.3871], ["O", "2i", 0.0539, 0.0357, 0.694], ["O", "2i", 0.1848, 0.8767, 0.4787], ["O", "2i", 0.2779, 0.1358, 0.1821], ["O", "2i", 0.3742, 0.7038, 0.5826], ["O", "2i", 0.5148, 0.0508, 0.3529], ["N", "2i", 0.3484, 0.2776, 0.9438], ["N", "2i", 0.36, 0.4372, 0.7677]], "relaxed_in": "r²SCAN+rVV10", "starting_structure": "a measured one from the Crystallography Open Database"}, "ground_state": {"method": "r²SCAN+rVV10", "program": "dft", "energy_above_hull_meV_per_atom": 130, "magnetic_order": "none"}, "notes_on_the_results": {"notes": ["Every transition is moved up by 0.73 eV, which makes the least direct gap 4.08 eV, as in HSE06. That is also its band gap, to within 0.02 eV.", "The transition across r²SCAN+rVV10's least direct gap, at a point near k = (−0.22, 0.4, 0.29), is weak: its Kane energy 2|p|²/m is 0.51 eV, as a mean over polarisations. The first transition at that point whose mean Kane energy is 1 eV or more lies 0.17 eV higher. But absorption is strong just above that gap, so the transition across the least direct gap doesn't describe the edge.", "Some polarisation reaches 1 per μm at 4.08 eV, and at 4.66 eV all of them do, a spread of 0.58 eV. The first polarisation lies at 34° from b and the last at 33° from c, 76° apart.", "Up to 11 eV, the mean ε₂, smoothed by 0.1 eV, has 8 peaks, of which the lowest in energy and the most prominent are 2.9 at 4.2 eV, 3.8 at 4.7 eV, 2.7 at 5.8 eV and 1.4 at 7.7 eV.", "The remaining notes are on the crystal's structure and ground state.", "Its volume ends 9% smaller and its cell's a ends 7% shorter than in the measured structure from which it began. The calculation leaves out thermal and zero-point expansion."]}, "run_times": {"this_property": ["HSE06 single point with band energies (74 atoms, 12 k-points, bands at 9 k-points): 43 s on 32 vCPUs (Intel Xeon).", "r²SCAN+rVV10 single point with independent-particle optics (74 atoms, 36 k-points, 18-point k-mesh for the optics, 275 bands, k·p interpolation between the k-points): 61 s on 16 vCPUs (Intel Xeon).", "r²SCAN+rVV10 single point with independent-particle optics (74 atoms, 36 k-points, 1 k-point for the optics, 100 empty bands): 31 s on 16 vCPUs (AMD EPYC).", "Together these used 47 vCPU-minutes."]}}